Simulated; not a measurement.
{"formula": "SrPdO3", "space_group": "P6_3mc", "property": "band gap under pressure", "method": {"name": "r²SCAN, from cells of slightly less and more volume with the shape and atoms relaxed, at 0 K", "program": "dft", "known_error": "In our tests of r²SCAN on nine mostly stiff crystals without moments, the gap's dE/d ln V was on average 1.0 eV from the measured one and its dE/dP 7 meV per GPa, though a soft crystal's error per GPa can be many times that."}, "notes": ["The remaining notes are on the crystal's structure and ground state.", "In our tests on compounds of Rh, Ir, Pd, Pt or Au with oxygen or a halogen, the gap in r²SCAN was typically 30 to 50% narrower than HSE06's, which may itself be too wide."], "caution": "Some of these results are doubtful; see the notes after them.", "structure": {"cell": {"a": 5.5, "c": 5.32}, "sites": [["Sr", "2b", "1/3", "2/3", 0], ["Pd", "2a", 0, 0, 0.123], ["O", "6c", 0.1576, 0.8424, 0.3698]], "relaxed_in": "r²SCAN", "starting_structure": "a calculated one from the Open Quantum Materials Database"}, "values": {"gap_slope_with_pressure_meV_per_GPa": -14.1, "gap_slope_with_log_volume_eV": 0.97, "least_direct_gap_slope_with_log_volume_eV": -0.48, "hydrostatic_bulk_modulus_GPa": 69.2}, "ground_state": {"method": "r²SCAN", "program": "dft", "energy_above_hull_meV_per_atom": 33, "band_gap_eV": 1.88, "magnetic_order": "none"}, "notes_on_the_results": {"notes": ["With 2% less and more volume (steps of 0.02 in ln V), and the shape and atoms relaxed, the pressure changes by +1.47 and −1.30 GPa, which is a bulk modulus of 69.2 GPa. Each 1% of volume changes a by 0.40% and c by 0.19%.", "The r²SCAN gap changes by −21 meV when squeezed and by +18 meV when stretched, so dE/d ln V is 0.97 eV and dE/dP is −14.1 meV per GPa.", "The least direct gap changes by +9 meV when squeezed and by −10 meV when stretched, so its dE/d ln V is −0.48 eV and its dE/dP is 6.9 meV per GPa.", "A slope of under 1 eV in the volume is within the method's error, so even its sign is unsure.", "The remaining notes are on the crystal's structure and ground state.", "Another structure of this formula, one from OQMD in space group C222_1, lies 24 meV per atom below the crystal."]}, "run_times": {"this_property": ["r²SCAN relaxation in a fixed cell, 5 runs (10 atoms, 7×7×7 k-mesh): from 17 s (1 step) to 63 s (4 steps) on 4 vCPUs (Intel Xeon), summing to 2.5 min.", "r²SCAN single point with band energies, 3 runs (10 atoms, bands at 39 k-points): from 13 s (80 k-points) to 14 s (5×5×5 k-mesh) on 4 vCPUs (AMD EPYC), summing to 41 s.", "Together these used 13 vCPU-minutes."]}}